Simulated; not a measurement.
{"conductor": "Ir (fcc)", "space_group": "Fm-3m (225)", "shape": "a free-standing (111) film", "atoms_in_the_bare_cut's_repeat": "Ir5", "cover_on_the_upper_face": "N", "nominal_thickness_nm_at_r²SCAN's_lattice": 1.11, "series": ["The (111) films of Ir (fcc), with N on the upper face", "Covers on the 1.11 nm (111) film of Ir (fcc)"], "about": "The ballistic conductance counts the channels that are open along the current, with the atoms at rest. It's the most that this perfect periodic structure could pass, with ideal contacts, and isn't a resistivity: a real line conducts far less once it's longer than a mean free path, and roughness can scatter its surface's states most.", "method": "Plane-wave PAW DFT in VASP, in r²SCAN, PBEsol, RPBE and PBEsol+SOC, at 450 eV, with the datasets N and Ir, about 13 Å of vacuum and no dipole correction. The structure is r²SCAN's, and in PBEsol and RPBE it's scaled evenly to that method's own bulk volume, without being relaxed again. PBEsol+SOC adds spin–orbit coupling to PBEsol's converged potential, without further self-consistency. The self-consistent run, which gives the work function, has a Gaussian smearing of 0.06 eV, and k-points that span 60 Å or more. In its fixed potential we took the bands and their slopes at 1514 k-points in r²SCAN, on a mesh that is 3 times as fine near the Fermi level. Our own script then continued each level linearly across its cell of that mesh, found the chemical potential at 300 K, and averaged the number of open channels over the electrons' energies. The bulk's values are calculated likewise, along the same direction. The nominal thickness is that of a layer that holds the conductor's atoms at the bulk's mean volume for an atom. The adsorption energy is over the bare film and half of a molecule of N2, at 0 K and with no zero-point energy, so a negative one binds. 1 fΩ m² is 10⁻¹⁵ Ω m², and one quantum is 77.5 µS.", "structure_found_by": "It's a flat cut through the crystal. It keeps r²SCAN's bulk lattice along its plane, in the shortest repeat. PBEsol relaxed all its atoms, both as cut and from a shaken start with no symmetry. The shaken one ended no lower, to within 4 meV, so r²SCAN then relaxed the other. Longer repeats and other packings weren't searched, so it needn't be the lowest form, and a real film might reconstruct or break up. One N atom in each 2 of those repeats was then set on the upper face at 6 places in turn, and the whole film was shaken and relaxed in PBEsol. Those ended up to 0.00 eV apart, and r²SCAN relaxed the lowest, in any symmetry that it nearly had and that cost it no energy. Other coverages, other orders and starts beneath the face weren't tried. The cover has one atom in every 2 repeats of the bare film, or 7.8 per nm². It's perfectly ordered, so it changes the bands but scatters nothing. Its atoms lie 2.7 Å apart, in rows that are 4.7 Å apart and run at 60° to [10-1] and 30° to [1-21]. r²SCAN's relaxation has 0.1 eV of smearing, and k-points that span 40 Å or more. With those it also tried a start with parallel moments and one with mixed signs. No moment of 0.1 μB stayed that lowers the cell by 3 meV, so the final runs start with no spin. The bare film, with which it's compared, is magnetic.", "tests": "Our sums gave free electrons' exact conductance within 1% in one, two and three dimensions, but they can miscount at a node or a small gap, usually upwards, unless the mesh there is very fine. Several metals' bulk conductances are within about 1% of those that a second code, our DFT code, gave by another method, and CoSi's and CuAl2's within 3%. A finer mesh moved most tested bulks' by at most about 1%. In seven films, of Cu, Ru, Mo, NiAl, MoP, CoSi and NbAs, a cutoff of 600 eV, 5 Å more vacuum, denser k-points or a finer mesh for the bands moved r²SCAN's conductance by at most 1.1%, its excess energy by 0.4% and its work function by 0.03 eV (0.7%). ", "lab_check": "The conductance hasn't been checked against measurements. The work functions missed our check, on 24 clean faces of ten elements, in films of 1.5 nm or more, against Derry, Kern and Worth's recommended values (as arXiv:1902.07811 quotes them). On average r²SCAN's were 0.28 eV (5.9%) off, PBEsol's 0.20 eV (4.2%) and RPBE's 0.41 eV (8.7%), mostly too low, where our mark was 5%. Their changes between faces were 38 to 43% off, against a mark of 35%, though about 89% had the right sign.", "doubts": ["Some of these results are doubtful; see the notes after them."], "results": {"r²SCAN": {"ballistic_conductance_along": {"[10-1]": {"in_quanta_of_2e2_over_h_per_nm_of_width": 20.2, "per_area_of_the_cross_section_per_fOhm_m2": 1.41, "the_bulk's_per_fOhm_m2": 2.01, "over_the_bulk's": 0.702, "over_the_bare_film's": 0.764, "quanta_with_the_chemical_potential_shifted_by_eV": {"-0.2": 20.1, "-0.1": 20.1, "+0.1": 20.1, "+0.2": 20.3}, "conductivity_over_the_bulk's_if_all_states_had_one_lifetime": 0.455}, "[1-21]": {"in_quanta_of_2e2_over_h_per_nm_of_width": 20.8, "per_area_of_the_cross_section_per_fOhm_m2": 1.45, "the_bulk's_per_fOhm_m2": 1.99, "over_the_bulk's": 0.729, "over_the_bare_film's": 0.819, "quanta_with_the_chemical_potential_shifted_by_eV": {"-0.2": 20.5, "-0.1": 20.5, "+0.1": 20.9, "+0.2": 20.4}, "conductivity_over_the_bulk's_if_all_states_had_one_lifetime": 0.49}}, "density_of_states_at_the_chemical_potential_per_eV_and_atom_of_the_conductor": 1.16, "the_bulk's_density_of_states": 0.876, "mean_of_the_two_faces'_work_functions_eV": 5.9, "adsorption_energy_eV_per_atom": 0.24}, "PBEsol": {"lengths_scaled_by": 0.9951, "ballistic_conductance_along": {"[10-1]": {"in_quanta_of_2e2_over_h_per_nm_of_width": 20.0, "per_area_of_the_cross_section_per_fOhm_m2": 1.4, "the_bulk's_per_fOhm_m2": 2.04, "over_the_bulk's": 0.684, "over_the_bare_film's": 0.748, "quanta_with_the_chemical_potential_shifted_by_eV": {"-0.2": 20.1, "-0.1": 20.1, "+0.1": 19.8, "+0.2": 20.3}, "conductivity_over_the_bulk's_if_all_states_had_one_lifetime": 0.447}, "[1-21]": {"in_quanta_of_2e2_over_h_per_nm_of_width": 20.6, "per_area_of_the_cross_section_per_fOhm_m2": 1.44, "the_bulk's_per_fOhm_m2": 2.02, "over_the_bulk's": 0.711, "over_the_bare_film's": 0.799, "quanta_with_the_chemical_potential_shifted_by_eV": {"-0.2": 20.5, "-0.1": 20.5, "+0.1": 20.6, "+0.2": 20.3}, "conductivity_over_the_bulk's_if_all_states_had_one_lifetime": 0.481}}, "density_of_states_at_the_chemical_potential_per_eV_and_atom_of_the_conductor": 1.12, "the_bulk's_density_of_states": 0.895, "mean_of_the_two_faces'_work_functions_eV": 5.91, "adsorption_energy_eV_per_atom": 0.0}, "RPBE": {"lengths_scaled_by": 1.0091, "ballistic_conductance_along": {"[10-1]": {"in_quanta_of_2e2_over_h_per_nm_of_width": 20.0, "per_area_of_the_cross_section_per_fOhm_m2": 1.38, "the_bulk's_per_fOhm_m2": 1.99, "over_the_bulk's": 0.691, "over_the_bare_film's": 0.756, "quanta_with_the_chemical_potential_shifted_by_eV": {"-0.2": 20.1, "-0.1": 20.1, "+0.1": 19.8, "+0.2": 20.0}, "conductivity_over_the_bulk's_if_all_states_had_one_lifetime": 0.45}, "[1-21]": {"in_quanta_of_2e2_over_h_per_nm_of_width": 20.6, "per_area_of_the_cross_section_per_fOhm_m2": 1.42, "the_bulk's_per_fOhm_m2": 1.98, "over_the_bulk's": 0.721, "over_the_bare_film's": 0.813, "quanta_with_the_chemical_potential_shifted_by_eV": {"-0.2": 20.5, "-0.1": 20.5, "+0.1": 20.6, "+0.2": 20.1}, "conductivity_over_the_bulk's_if_all_states_had_one_lifetime": 0.486}}, "density_of_states_at_the_chemical_potential_per_eV_and_atom_of_the_conductor": 1.23, "the_bulk's_density_of_states": 0.967, "mean_of_the_two_faces'_work_functions_eV": 5.69, "adsorption_energy_eV_per_atom": 0.52}, "PBEsol+SOC": {"lengths_scaled_by": 0.9951, "ballistic_conductance_along": {"[10-1]": {"in_quanta_of_2e2_over_h_per_nm_of_width": 18.0, "per_area_of_the_cross_section_per_fOhm_m2": 1.26, "the_bulk's_per_fOhm_m2": 1.94, "over_the_bulk's": 0.65, "over_the_bare_film's": 0.713, "quanta_with_the_chemical_potential_shifted_by_eV": {"-0.2": 18.2, "-0.1": 18.2, "+0.1": 17.5, "+0.2": 17.4}, "conductivity_over_the_bulk's_if_all_states_had_one_lifetime": 0.399}, "[1-21]": {"in_quanta_of_2e2_over_h_per_nm_of_width": 19.1, "per_area_of_the_cross_section_per_fOhm_m2": 1.34, "the_bulk's_per_fOhm_m2": 1.92, "over_the_bulk's": 0.695, "over_the_bare_film's": 0.779, "quanta_with_the_chemical_potential_shifted_by_eV": {"-0.2": 19.4, "-0.1": 19.2, "+0.1": 18.9, "+0.2": 18.3}, "conductivity_over_the_bulk's_if_all_states_had_one_lifetime": 0.444}}, "density_of_states_at_the_chemical_potential_per_eV_and_atom_of_the_conductor": 1.08, "the_bulk's_density_of_states": 0.91}}, "agreement_on_the_conductance_per_area": {"[10-1]": {"range_across_methods_as_percent_of_their_mean": 11, "it_is": "below the bulk's in every method"}, "[1-21]": {"range_across_methods_as_percent_of_their_mean": 8, "it_is": "below the bulk's in every method"}}, "inside_the_film": {"about": "In r²SCAN. The shares of the conductance along [10-1] weigh each state by its projections on the atoms' spheres, which favour d orbitals.", "layers": 5, "spacings_of_the_top_layers_in_the_bulk_and_here_A": [[2.224, 2.292], [2.224, 2.207], [2.224, 2.222]], "the_cover": {"atoms_per_nm2": 7.8, "height_over_the_conductor's_highest_atom_A": 1.15, "bonds_within_1.25_times_its_shortest_A": {"Ir": [1.92, 2.01, 2.01]}, "percent_of_the_conductance": 1.6}, "percent_of_the_conductance_by_layer_from_the_top": [["Ir2", 15.8], ["Ir2", 20.7], ["Ir2", 16.5], ["Ir2", 20.3], ["Ir2", 25.2]]}, "structure_in_r²SCAN": {"repeat_A": [[4.086, 2.3591, 0.0], [-1.362, 2.3591, 0.0]], "currents'_directions": {"[10-1]": [1.0, 0.0, 0.0], "[1-21]": [0.0, -1.0, 0.0]}, "atoms_A": [["Ir", 1.341, 0.81, 7.539], ["Ir", -0.025, 0.022, 9.719], ["Ir", 2.703, 1.597, 11.946], ["Ir", 1.335, 0.806, 14.106], ["Ir", -0.032, 0.018, 16.405], ["Ir", 2.701, 3.168, 7.539], ["Ir", 1.343, 2.384, 9.71], ["Ir", 4.07, 3.959, 11.926], ["Ir", 2.699, 3.167, 14.18], ["Ir", 1.385, 2.408, 16.466], ["N", 1.259, 0.763, 17.613]]}, "notes_on_the_results": {"doubts": ["In r²SCAN the cover is unstable to its molecules at this coverage.", "Of the bare film. The largest moment in r²SCAN was 0.16 μB in the relaxation, and 0.00 μB in a final run from those moments, with a narrower smearing and denser k-points, so the moments are unsure."]}, "run_times": ["r²SCAN relaxation of a bulk crystal, in VASP, 2 runs (1 atoms): 13 to 29 s each on 16 vCPUs (AMD EPYC).", "r²SCAN bands of a bulk crystal, in VASP (1 atoms): 200 s on 16 vCPUs (AMD EPYC).", "PBEsol relaxation of a bulk crystal, in VASP, 2 runs (1 atoms): 6 to 26 s each on 16 vCPUs (AMD EPYC).", "PBEsol bands of a bulk crystal, in VASP (1 atoms): 95 s on 16 vCPUs (AMD EPYC).", "RPBE relaxation of a bulk crystal, in VASP, 2 runs (1 atoms): 7 to 15 s each on 16 vCPUs (AMD EPYC).", "RPBE bands of a bulk crystal, in VASP (1 atoms): 379 s on 16 vCPUs (AMD EPYC).", "PBEsol bands with spin–orbit coupling of a bulk crystal, in VASP (1 atoms): 740 s on 16 vCPUs (AMD EPYC).", "PBEsol relaxation of a film, in VASP, 9 runs (5 to 11 atoms): 59 to 952 s each on 16 vCPUs (AMD EPYC, Intel Xeon).", "r²SCAN relaxation of a film, in VASP, 3 runs (5 to 11 atoms): 141 to 533 s each on 16 vCPUs (AMD EPYC).", "r²SCAN single point of a film, in VASP, 7 runs (5 to 11 atoms): 247 to 1,186 s each on 16 vCPUs (AMD EPYC, Intel Xeon).", "r²SCAN bands of a film, in VASP, 2 runs (5 to 11 atoms): 3,683 to 9,634 s each on 16 vCPUs (AMD EPYC).", "r²SCAN single point of a bulk crystal, in VASP (1 atoms): 42 s on 16 vCPUs (AMD EPYC).", "PBEsol bands of a film, in VASP, 2 runs (5 to 11 atoms): 1,502 to 3,826 s each on 16 vCPUs (AMD EPYC).", "PBEsol single point of a film, in VASP, 3 runs (5 atoms): 108 to 152 s each on 16 vCPUs (AMD EPYC, Intel Xeon).", "PBEsol single point of a bulk crystal, in VASP (1 atoms): 28 s on 16 vCPUs (Intel Xeon).", "RPBE bands of a film, in VASP, 2 runs (5 to 11 atoms): 1,096 to 3,990 s each on 16 vCPUs (AMD EPYC).", "RPBE single point of a film, in VASP, 3 runs (5 atoms): 102 to 247 s each on 16 vCPUs (AMD EPYC, Intel Xeon).", "RPBE single point of a bulk crystal, in VASP (1 atoms): 20 s on 16 vCPUs (Intel Xeon).", "PBEsol bands with spin–orbit coupling of a film, in VASP, 2 runs (5 to 11 atoms): 3,124 to 12,537 s each on 16 vCPUs (AMD EPYC).", "PBEsol relaxation of a film, in VASP, which ended unfinished (11 atoms): 1,962 s on 16 vCPUs (AMD EPYC).", "r²SCAN relaxation of a molecule, in VASP, 2 runs (2 atoms): 21 to 35 s each on 16 vCPUs (AMD EPYC).", "r²SCAN single point of a molecule, in VASP (2 atoms): 20 s on 16 vCPUs (AMD EPYC).", "PBEsol relaxation of a molecule, in VASP, 2 runs (2 atoms): 8 to 25 s each on 16 vCPUs (AMD EPYC, Intel Xeon).", "PBEsol single point of a molecule, in VASP (2 atoms): 11 s on 16 vCPUs (AMD EPYC).", "RPBE relaxation of a molecule, in VASP, 2 runs (2 atoms): 7 to 18 s each on 16 vCPUs (AMD EPYC, Intel Xeon).", "RPBE single point of a molecule, in VASP (2 atoms): 19 s on 16 vCPUs (AMD EPYC)."]}